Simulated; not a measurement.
{"formula": "Cs2NbAt2Br4", "space_group": "I4/mmm", "property": "relaxed structure and formation energy", "method": {"name": "r²SCAN+rVV10", "program": "our DFT code", "known_error": "On compounds with a large volume per atom in our tests, it missed measured formation enthalpies by 0.06 eV per atom and volumes by 1.7% on average."}, "notes": ["A learned potential took the relaxation's first steps, and DFT finished it. No distortion of lower symmetry was looked for, except any that an order of spins or orbitals brings, so the crystal may be unstable against one.", "The values with spin–orbit coupling rest on a further run, with no atom moved and the spins started along c. All the others leave it out. In our tests on six compounds, our DFT code and VASP differed by 0.01 eV per atom on average in the coupling's effect on the formation energy.", "The hull is built from a list of measured and predicted phases of these elements, in the same method. Most of those were relaxed by a learned potential and then loosely by DFT, which in a few left the potential's cell as it was.", "Our list of phases has no other structure of this formula, so none was compared.", "Nearly all the compounds of At from which the hull is built are copies of like elements' compounds, so a missing competing phase is likelier than usual.", "Spin–orbit coupling, left out unless a result names it, is strong in At. In our r²SCAN tests it raised four astatides' formation energies by 0.2 eV per At atom, lowered KAtF₄'s by as much, and narrowed the astatides' gaps by up to 0.9 eV.", "Astatine has no stable isotope, so this crystal is radioactive.", "Without a U, the gap in r²SCAN+rVV10 of a compound with moments on an open d shell can be several times too narrow.", "r²SCAN+rVV10 can choose the wrong magnetic order, or give one to a crystal that really has none."], "caution": "Some of these results are doubtful; see the notes after them.", "values": {"formation_energy_eV_per_atom": -1.359, "energy_above_hull_meV_per_atom": 11, "band_gap_eV": 0.06, "gap_is_direct": false, "least_direct_gap_eV": 0.14, "density_g_per_cm3": 5.3, "volume_Å3_per_atom": 38.25, "magnetic_order": "ferromagnetic", "kind_of_order_is_decided_in_this_method": false, "net_moment_μB_per_formula_unit": 1.0, "formation_energy_with_spin_orbit_eV_per_atom": -1.322, "band_gap_with_spin_orbit_eV": null, "dimensions_of_bonding": 3, "is_polar": false, "nearest_neighbours_Å": {"Nb–Br": 2.58, "Nb–At": 2.92, "Cs–Br": 3.92}, "neighbours": {"Cs": "8 Br at 3.92 Å and 4 At at 3.97 Å [CsBr₈At₄ cuboctahedron]", "Nb": "4 Br at 2.58 Å and 2 At at 2.92 Å [NbBr₄At₂ octahedron]", "At": "1 Nb at 2.92 Å and 4 Cs at 3.97 Å", "Br": "1 Nb at 2.58 Å and 4 Cs at 3.92 Å"}, "lowest_mixture_of_other_formulas": [{"formula": "Cs2NbBr6", "space_group": "Fm-3m", "share_of_atoms": 0.667, "formation_energy_eV_per_atom": -1.593, "structure_is_from": "Alexandria"}, {"formula": "Cs2NbAt6", "space_group": "Fm-3m", "share_of_atoms": 0.333, "formation_energy_eV_per_atom": -0.923, "structure_is_by_analogy": true}], "energy_above_that_mixture_meV_per_atom": 11}, "structure": {"cell": {"a": 7.938, "c": 10.927}, "sites": [["Cs", "4d", 0, 0.5, 0.25], ["Nb", "2a", 0, 0, 0], ["At", "4e", 0, 0, 0.267], ["Br", "8h", 0.2296, 0.2296, 0]], "relaxed_in": "r²SCAN+rVV10", "before_relaxation": {"source": "a guess, made by putting other elements into another crystal's structure, with its cell estimated from like compounds, by learned potentials and a fit to DFT's volumes", "space_group": "I4/mmm", "cell": {"a": 8.255, "c": 10.713}, "sites": [["Cs", "4d", 0, 0.5, 0.25], ["Nb", "2a", 0, 0, 0], ["At", "4e", 0, 0, 0.274], ["Br", "8h", 0.2198, 0.2198, 0]]}}, "notes_on_the_results": {"notes": ["One compound that might be among its lowest competing phases, Nb₁₂At₂₁Br (structure by analogy, space group Pcc2, with 68 atoms in its primitive cell), went uncalculated, so the energy above the hull may be too low.", "The formation energy is relative to bcc Cs, bcc Nb, solid At₂ (a calculated form, as the solid has never been made) and solid Br₂.", "The relaxed crystal is itself among the listed phases, one built by analogy with a form of Cs₂NbI₂Br₄.", "The magnetic order is undecided, since the lowest states are too close to rank with confidence.", "A distortion to a lower symmetry shifts atoms by up to 0.01 Å, which is averaged out in the structure that is given.", "The band gap is indirect, from the zone-boundary point k = (0, 0, 1) to Γ. Both edges of the gap belong to the majority spin. The least direct gap within one spin lies at the zone-boundary point k = (0, 0, 1). Here k is in the reciprocal axes of the conventional cell.", "With spin–orbit coupling any gap is at most 0.05 eV."]}, "run_times": {"relaxation_and_ground_state": ["The learned potential PET-MAD, first guess at the structure, which DFT may not use (9 atoms): 11 s on 4 vCPUs (Intel Xeon).", "Our DFT code, r²SCAN+rVV10 single point, 9 runs: from 9 s (9 atoms, 5×5×5 k-mesh, light settings) to 5.3 min (9 atoms, 5×5×5 k-mesh, spin-polarised) on 4 vCPUs, summing to 13 min.", "Our DFT code, r²SCAN+rVV10 single point, 6 runs (spin-polarised): from 17 s (9 atoms, 256 k-points, light settings) to 7.4 min (36 atoms, 100 k-points) on 16 vCPUs, summing to 16 min.", "Our DFT code, r²SCAN+rVV10 relaxation, 8 runs (spin-polarised): from 58 s (9 atoms, 7×7×7 k-mesh, 2 steps) to 33 min (36 atoms, 36 k-points, 9 steps) on 16 vCPUs (Intel Xeon), summing to 67 min.", "Our DFT code, r²SCAN+rVV10 relaxation (9 atoms, 5×5×5 k-mesh, spin-polarised, 17 steps): 17 min on 4 vCPUs (Intel Xeon).", "Our DFT code, r²SCAN+rVV10 single point with band energies, 3 runs (9 atoms, spin-polarised): from 65 s (72 k-points, bands at 12 k-points) to 3.1 min (300 k-points, bands at 102 k-points) on 4 vCPUs (Intel Xeon), summing to 6.9 min.", "Our DFT code, r²SCAN+rVV10+SOC single point with band energies (9 atoms, 72 k-points, bands at 12 k-points): 7.1 min on 4 vCPUs (Intel Xeon).", "Together these used 25 vCPU-hours."]}}